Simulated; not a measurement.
{"material": "amorphous Si₀.₇Ba₀.₃O₁.₇ on GaN", "family": "amorphous insulators on GaN and silicon carbide", "design": {"channel": "GaN", "host": "Si", "guest": "Ba", "share": 0.3, "nitrogen": 0}, "what": "one periodic stack of amorphous Si₀.₇Ba₀.₃O₁.₇ and GaN(0001), with two interfaces", "formula": "Ba13Ga120H18N120O82Si30", "method": "Quenched from the melt with the learned potential PET-MAD, and partly relaxed in r²SCAN with the channel's inner planes held. The barriers use this stack's line-up, HSE06 edges for the channel, and dielectric-dependent PBE0 edges for the vibrating glass. The channel is two mirrored halves, whose backs are capped with hydrogen and face each other across a gap.", "check_against_measurements": {"summary": "Barriers for holes were compared with 18 photoemission values from three groups, mostly of simple oxides on GaN. A change of insulator within one group's values was 0.63 eV off, against 1.03 eV for predicting no change, but among the metal oxides alone it was hardly better than predicting no change. Barriers for electrons failed the same check (1.6 eV off, no better than no change), and oxynitrides, the interface's own dipole and the other properties are unchecked.", "properties": {"barrier for holes": {"bar": "missed, with an error in a change of 0.63 eV, where 0.5 was allowed and predicting no change gives 1.03", "least_change_taken_as_resolved": "0.65 eV"}}, "failed": {"barrier for electrons": "an error in a change of 1.63 eV, against a bar of 0.50 and 1.60 for predicting no change"}}, "known_limit": "Against 12 measured cases on GaN and SiC, ten of this method's conduction edges were within about 0.8 eV, as often high as low. MgO's was about 3 eV too low, and that of an oxide of Al and Ti 1.5 eV too high. So a change in the barrier for electrons between insulators was no better than predicting none.", "caveats": ["By our own rule, a cell is partly crystallised if its cations' strongest Bragg peak is over half a perfect crystal's. Glassy ones have 0.15 to 0.4 of it, and some lie between.", "The hybrid's gaps of these glasses can miss those of real films by about 2 eV either way. Silica's is 9.9 eV against a measured 8.9 (Afanas'ev and Stesmans, 2000), and MgO's barriers on GaN are 2.3 eV for holes and 0.1 for electrons, against a measured 1.2 and 2.8 (Supardan and colleagues, 2019)."], "against_photoemission": "This very pair wasn't compared. In the check's SiO₂ on GaN, the barrier for holes is within 0.1 eV of the median of 2 series of measurements (whose values span 1.2 eV). This design may miss by another amount.", "quench_ps": 13.8, "partly_crystallised": false, "strongest_bragg_peak_of_the_cations": 0.183, "barriers_ev": {"electrons": 2.926, "holes": 1.589}, "r2scan_gap_at_one_k_point_ev": 2.153, "largest_force_left_ev_angstrom": 0.095, "structure_from_learned_potential": {"lattice_angstrom": [[9.567, 5.524, 0.0], [-9.567, 5.524, 0.0], [0.0, 0.0, 50.214]], "sites_fractional": [["Ga", 0.0032, 0.4981, 0.5588], ["Ga", 0.1683, 0.837, 0.5608], ["Ga", 0.9934, 0.9947, 0.5574], ["Ga", 0.1596, 0.3274, 0.5563], ["Ga", 0.3339, 0.6768, 0.5611], ["Ga", 0.3266, 0.1685, 0.5615], ["Ga", 0.5024, 0.5034, 0.5615], ["Ga", 0.6629, 0.8342, 0.557], ["Ga", 0.4993, 0.0037, 0.5548], ["Ga", 0.6672, 0.3382, 0.5595], ["Ga", 0.8256, 0.6568, 0.5578], ["Ga", 0.8272, 0.1649, 0.558], ["N", 0.1661, 0.6696, 0.5467], ["N", 0.3305, 0.0059, 0.5462], ["N", 0.1626, 0.1636, 0.5449], ["N", 0.3323, 0.503, 0.5498], ["N", 0.4966, 0.8347, 0.5446], ["N", 0.4953, 0.3359, 0.5481], ["N", 0.6618, 0.6652, 0.5455], ["N", 0.8301, 0.9995, 0.5454], ["N", 0.6647, 0.1695, 0.5442], ["N", 0.8376, 0.4957, 0.5452], ["N", 0.9961, 0.8265, 0.5473], ["N", 0.9959, 0.3299, 0.545], ["Ga", 0.1667, 0.6674, 0.5078], ["Ga", 0.3321, 0.0012, 0.5073], ["Ga", 0.1668, 0.166, 0.5067], ["Ga", 0.3345, 0.5016, 0.5081], ["Ga", 0.4993, 0.833, 0.5064], ["Ga", 0.4991, 0.3334, 0.5083], ["Ga", 0.6657, 0.6659, 0.5069], ["Ga", 0.8329, 0.0003, 0.5068], ["Ga", 0.6669, 0.1676, 0.5063], ["Ga", 0.834, 0.4985, 0.507], ["Ga", 0.9999, 0.8318, 0.5076], ["Ga", 0.9987, 0.3329, 0.5066], ["N", 0.0, 0.5, 0.4943], ["N", 0.1667, 0.8333, 0.4943], ["N", 0.0, 0.0, 0.4943], ["N", 0.1667, 0.3333, 0.4943], ["N", 0.3333, 0.6667, 0.4943], ["N", 0.3333, 0.1667, 0.4943], ["N", 0.5, 0.5, 0.4943], ["N", 0.6667, 0.8333, 0.4943], ["N", 0.5, 0.0, 0.4943], ["N", 0.6667, 0.3333, 0.4943], ["N", 0.8333, 0.6667, 0.4943], ["N", 0.8333, 0.1667, 0.4943], ["Ga", 0.0, 0.5, 0.4553], ["Ga", 0.1667, 0.8333, 0.4553], ["Ga", 0.0, 0.0, 0.4553], ["Ga", 0.1667, 0.3333, 0.4553], ["Ga", 0.3333, 0.6667, 0.4553], ["Ga", 0.3333, 0.1667, 0.4553], ["Ga", 0.5, 0.5, 0.4553], ["Ga", 0.6667, 0.8333, 0.4553], ["Ga", 0.5, 0.0, 0.4553], ["Ga", 0.6667, 0.3333, 0.4553], ["Ga", 0.8333, 0.6667, 0.4553], ["Ga", 0.8333, 0.1667, 0.4553], ["N", 0.1667, 0.6667, 0.4426], ["N", 0.3333, 1.0, 0.4426], ["N", 0.1667, 0.1667, 0.4426], ["N", 0.3333, 0.5, 0.4426], ["N", 0.5, 0.8333, 0.4426], ["N", 0.5, 0.3333, 0.4426], ["N", 0.6667, 0.6667, 0.4426], ["N", 0.8333, 1.0, 0.4426], ["N", 0.6667, 0.1667, 0.4426], ["N", 0.8333, 0.5, 0.4426], ["N", 0.0, 0.8333, 0.4426], ["N", 1.0, 0.3333, 0.4426], ["Ga", 0.1667, 0.6667, 0.4036], ["Ga", 0.3333, 1.0, 0.4036], ["Ga", 0.1667, 0.1667, 0.4036], ["Ga", 0.3333, 0.5, 0.4036], ["Ga", 0.5, 0.8333, 0.4036], ["Ga", 0.5, 0.3333, 0.4036], ["Ga", 0.6667, 0.6667, 0.4036], ["Ga", 0.8333, 1.0, 0.4036], ["Ga", 0.6667, 0.1667, 0.4036], ["Ga", 0.8333, 0.5, 0.4036], ["Ga", 0.0, 0.8333, 0.4036], ["Ga", 1.0, 0.3333, 0.4036], ["N", 0.0, 0.5, 0.3909], ["N", 0.1667, 0.8333, 0.3909], ["N", 0.0, 0.0, 0.3909], ["N", 0.1667, 0.3333, 0.3909], ["N", 0.3333, 0.6667, 0.3909], ["N", 0.3333, 0.1667, 0.3909], ["N", 0.5, 0.5, 0.3909], ["N", 0.6667, 0.8333, 0.3909], ["N", 0.5, 0.0, 0.3909], ["N", 0.6667, 0.3333, 0.3909], ["N", 0.8333, 0.6667, 0.3909], ["N", 0.8333, 0.1667, 0.3909], ["Ga", 0.0, 0.5, 0.3519], ["Ga", 0.1667, 0.8333, 0.3519], ["Ga", 0.0, 0.0, 0.3519], ["Ga", 0.1667, 0.3333, 0.3519], ["Ga", 0.3333, 0.6667, 0.3519], ["Ga", 0.3333, 0.1667, 0.3519], ["Ga", 0.5, 0.5, 0.3519], ["Ga", 0.6667, 0.8333, 0.3519], ["Ga", 0.5, 0.0, 0.3519], ["Ga", 0.6667, 0.3333, 0.3519], ["Ga", 0.8333, 0.6667, 0.3519], ["Ga", 0.8333, 0.1667, 0.3519], ["N", 0.1667, 0.6667, 0.3391], ["N", 0.3333, 1.0, 0.3391], ["N", 0.1667, 0.1667, 0.3391], ["N", 0.3333, 0.5, 0.3391], ["N", 0.5, 0.8333, 0.3391], ["N", 0.5, 0.3333, 0.3391], ["N", 0.6667, 0.6667, 0.3391], ["N", 0.8333, 1.0, 0.3391], ["N", 0.6667, 0.1667, 0.3391], ["N", 0.8333, 0.5, 0.3391], ["N", 0.0, 0.8333, 0.3391], ["N", 1.0, 0.3333, 0.3391], ["H", 0.3333, 1.0, 0.3188], ["H", 0.1667, 0.1667, 0.3188], ["H", 0.3333, 0.5, 0.3188], ["H", 0.5, 0.8333, 0.3188], ["H", 0.6667, 0.6667, 0.3188], ["H", 0.6667, 0.1667, 0.3188], ["H", 0.8333, 0.5, 0.3188], ["H", 0.0, 0.8333, 0.3188], ["H", 1.0, 0.3333, 0.3188], ["Ga", 0.0074, 0.4996, 0.9996], ["Ga", 0.1685, 0.8323, 0.0011], ["Ga", 0.0021, 0.999, 0.0012], ["Ga", 0.1711, 0.3305, 0.0018], ["Ga", 0.3383, 0.6667, 0.9998], ["Ga", 0.3337, 0.1642, 0.0013], ["Ga", 0.5037, 0.4989, 0.999], ["Ga", 0.6687, 0.8357, 0.9988], ["Ga", 0.4997, 0.0004, 0.0006], ["Ga", 0.6718, 0.3351, 0.9996], ["Ga", 0.8378, 0.6689, 0.0013], ["Ga", 0.8345, 0.1667, 0.0006], ["N", 0.171, 0.6667, 0.0126], ["N", 0.3352, 0.9986, 0.0136], ["N", 0.1679, 0.1649, 0.014], ["N", 0.3396, 0.5007, 0.013], ["N", 0.5019, 0.833, 0.0125], ["N", 0.5024, 0.3316, 0.0125], ["N", 0.6681, 0.6693, 0.0123], ["N", 0.8353, 0.9998, 0.0126], ["N", 0.6678, 0.1684, 0.013], ["N", 0.8407, 0.5009, 0.0125], ["N", 0.0021, 0.8326, 0.0139], ["N", 0.0017, 0.3312, 0.0129], ["Ga", 0.1673, 0.6666, 0.0516], ["Ga", 0.3338, 0.9998, 0.0521], ["Ga", 0.1668, 0.1664, 0.0523], ["Ga", 0.335, 0.5006, 0.0517], ["Ga", 0.5003, 0.833, 0.0514], ["Ga", 0.5005, 0.3334, 0.0514], ["Ga", 0.6664, 0.6673, 0.0513], ["Ga", 0.8333, 0.9997, 0.0516], ["Ga", 0.6667, 0.1673, 0.0517], ["Ga", 0.8346, 0.4999, 0.0515], ["Ga", 0.0002, 0.8331, 0.0522], ["Ga", 0.9999, 0.3331, 0.0517], ["N", 0.0, 0.5, 0.0645], ["N", 0.1667, 0.8333, 0.0645], ["N", 0.0, 0.0, 0.0645], ["N", 0.1667, 0.3333, 0.0645], ["N", 0.3333, 0.6667, 0.0645], ["N", 0.3333, 0.1667, 0.0645], ["N", 0.5, 0.5, 0.0645], ["N", 0.6667, 0.8333, 0.0645], ["N", 0.5, 0.0, 0.0645], ["N", 0.6667, 0.3333, 0.0645], ["N", 0.8333, 0.6667, 0.0645], ["N", 0.8333, 0.1667, 0.0645], ["Ga", 0.0, 0.5, 0.1034], ["Ga", 0.1667, 0.8333, 0.1034], ["Ga", 0.0, 0.0, 0.1034], ["Ga", 0.1667, 0.3333, 0.1034], ["Ga", 0.3333, 0.6667, 0.1034], ["Ga", 0.3333, 0.1667, 0.1034], ["Ga", 0.5, 0.5, 0.1034], ["Ga", 0.6667, 0.8333, 0.1034], ["Ga", 0.5, 0.0, 0.1034], ["Ga", 0.6667, 0.3333, 0.1034], ["Ga", 0.8333, 0.6667, 0.1034], ["Ga", 0.8333, 0.1667, 0.1034], ["N", 0.1667, 0.6667, 0.1162], ["N", 0.3333, 1.0, 0.1162], ["N", 0.1667, 0.1667, 0.1162], ["N", 0.3333, 0.5, 0.1162], ["N", 0.5, 0.8333, 0.1162], ["N", 0.5, 0.3333, 0.1162], ["N", 0.6667, 0.6667, 0.1162], ["N", 0.8333, 1.0, 0.1162], ["N", 0.6667, 0.1667, 0.1162], ["N", 0.8333, 0.5, 0.1162], ["N", 0.0, 0.8333, 0.1162], ["N", 1.0, 0.3333, 0.1162], ["Ga", 0.1667, 0.6667, 0.1552], ["Ga", 0.3333, 1.0, 0.1552], ["Ga", 0.1667, 0.1667, 0.1552], ["Ga", 0.3333, 0.5, 0.1552], ["Ga", 0.5, 0.8333, 0.1552], ["Ga", 0.5, 0.3333, 0.1552], ["Ga", 0.6667, 0.6667, 0.1552], ["Ga", 0.8333, 1.0, 0.1552], ["Ga", 0.6667, 0.1667, 0.1552], ["Ga", 0.8333, 0.5, 0.1552], ["Ga", 0.0, 0.8333, 0.1552], ["Ga", 1.0, 0.3333, 0.1552], ["N", 0.0, 0.5, 0.1679], ["N", 0.1667, 0.8333, 0.1679], ["N", 0.0, 0.0, 0.1679], ["N", 0.1667, 0.3333, 0.1679], ["N", 0.3333, 0.6667, 0.1679], ["N", 0.3333, 0.1667, 0.1679], ["N", 0.5, 0.5, 0.1679], ["N", 0.6667, 0.8333, 0.1679], ["N", 0.5, 0.0, 0.1679], ["N", 0.6667, 0.3333, 0.1679], ["N", 0.8333, 0.6667, 0.1679], ["N", 0.8333, 0.1667, 0.1679], ["Ga", 0.0, 0.5, 0.2069], ["Ga", 0.1667, 0.8333, 0.2069], ["Ga", 0.0, 0.0, 0.2069], ["Ga", 0.1667, 0.3333, 0.2069], ["Ga", 0.3333, 0.6667, 0.2069], ["Ga", 0.3333, 0.1667, 0.2069], ["Ga", 0.5, 0.5, 0.2069], ["Ga", 0.6667, 0.8333, 0.2069], ["Ga", 0.5, 0.0, 0.2069], ["Ga", 0.6667, 0.3333, 0.2069], ["Ga", 0.8333, 0.6667, 0.2069], ["Ga", 0.8333, 0.1667, 0.2069], ["N", 0.1667, 0.6667, 0.2196], ["N", 0.3333, 1.0, 0.2196], ["N", 0.1667, 0.1667, 0.2196], ["N", 0.3333, 0.5, 0.2196], ["N", 0.5, 0.8333, 0.2196], ["N", 0.5, 0.3333, 0.2196], ["N", 0.6667, 0.6667, 0.2196], ["N", 0.8333, 1.0, 0.2196], ["N", 0.6667, 0.1667, 0.2196], ["N", 0.8333, 0.5, 0.2196], ["N", 0.0, 0.8333, 0.2196], ["N", 1.0, 0.3333, 0.2196], ["H", 0.3333, 1.0, 0.24], ["H", 0.1667, 0.1667, 0.24], ["H", 0.3333, 0.5, 0.24], ["H", 0.5, 0.8333, 0.24], ["H", 0.6667, 0.6667, 0.24], ["H", 0.6667, 0.1667, 0.24], ["H", 0.8333, 0.5, 0.24], ["H", 0.0, 0.8333, 0.24], ["H", 1.0, 0.3333, 0.24], ["O", 0.5301, 0.943, 0.8324], ["O", 0.3395, 0.447, 0.7099], ["O", 0.8402, 0.7074, 0.828], ["O", 0.0841, 0.6726, 0.7463], ["O", 0.7423, 0.7104, 0.6259], ["Si", 0.4921, 0.5877, 0.822], ["O", 0.9574, 0.0754, 0.7933], ["O", 0.0497, 0.4916, 0.9632], ["O", 0.9684, 0.4151, 0.7718], ["Si", 0.6602, 0.0931, 0.8406], ["Si", 0.5959, 0.0902, 0.8973], ["Si", 0.4202, 0.1674, 0.7026], ["O", 0.7002, 0.5258, 0.9209], ["O", 0.8489, 0.415, 0.7334], ["Si", 0.2694, 0.4836, 0.7363], ["O", 0.6223, 0.2144, 0.8349], ["Si", 0.8126, 0.0078, 0.8085], ["Ba", 0.5404, 0.9013, 0.7391], ["Si", 0.8154, 0.8127, 0.7086], ["O", 0.9989, 0.0001, 0.5935], ["O", 0.3909, 0.6332, 0.7452], ["Si", 0.2249, 0.4434, 0.8911], ["O", 0.6952, 0.3734, 0.963], ["O", 0.6443, 0.2531, 0.9023], ["O", 0.2198, 0.875, 0.5964], ["O", 0.7226, 0.9378, 0.6363], ["O", 0.7874, 0.1549, 0.5937], ["Ba", 0.3093, 0.2056, 0.8442], ["O", 0.6619, 0.9104, 0.7928], ["Si", 0.0203, 0.2161, 0.6565], ["O", 0.1298, 0.2951, 0.6803], ["O", 0.3839, 0.4259, 0.6577], ["O", 0.3881, 0.9098, 0.6392], ["O", 0.5999, 0.6572, 0.8475], ["O", 0.8744, 0.1187, 0.6719], ["Si", 0.6742, 0.5473, 0.6163], ["O", 0.0741, 0.3725, 0.8738], ["Si", 0.7688, 0.7735, 0.8484], ["O", 0.0893, 0.1464, 0.6376], ["O", 0.2719, 0.5994, 0.8774], ["Si", 0.6507, 0.154, 0.6046], ["O", 0.7361, 0.847, 0.6839], ["Si", 0.689, 0.5128, 0.9527], ["O", 0.1197, 0.4754, 0.7254], ["Si", 0.0948, 0.4014, 0.6118], ["Ba", 0.4224, 0.2628, 0.9228], ["Ba", 0.603, 0.5442, 0.7427], ["O", 0.3483, 0.7323, 0.5961], ["O", 0.5038, 0.0054, 0.5936], ["O", 0.7397, 0.552, 0.5875], ["O", 0.1623, 0.9865, 0.9219], ["O", 0.979, 0.9344, 0.7089], ["Si", 0.7497, 0.5988, 0.8037], ["O", 0.2563, 0.4871, 0.6212], ["O", 0.802, 0.6608, 0.7043], ["O", 0.7351, 0.8221, 0.7348], ["Si", 0.162, 0.9913, 0.9537], ["Si", 0.6517, 0.7872, 0.6221], ["O", 0.7795, 0.1562, 0.75], ["O", 0.8391, 0.623, 0.7782], ["O", 0.5486, 0.3081, 0.714], ["O", 0.322, 0.6388, 0.9628], ["Ba", 0.8788, 0.3444, 0.9255], ["O", 0.0202, 0.5769, 0.8857], ["O", 0.0012, 0.3281, 0.6383], ["O", 0.0208, 0.9884, 0.9649], ["Si", 0.1927, 0.4877, 0.9542], ["Si", 0.5156, 0.0351, 0.6565], ["Ba", 0.8412, 0.837, 0.9255], ["Si", 0.5002, 0.8526, 0.8049], ["O", 0.1671, 0.8531, 0.9647], ["O", 0.6282, 0.2758, 0.5936], ["O", 0.6741, 0.8755, 0.9618], ["O", 0.1835, 0.4686, 0.9217], ["O", 0.5938, 0.9777, 0.6768], ["O", 0.4678, 0.1247, 0.6739], ["Si", 0.7326, 0.9679, 0.6677], ["Si", 0.0162, 0.5094, 0.743], ["O", 0.3643, 0.4353, 0.8277], ["O", 0.3978, 0.869, 0.7852], ["O", 0.5031, 0.6858, 0.638], ["O", 0.8072, 0.9212, 0.8355], ["O", 0.4311, 0.0002, 0.8954], ["O", 0.8191, 0.6569, 0.9648], ["Si", 0.2947, 0.3448, 0.6843], ["O", 0.3507, 0.0271, 0.7199], ["O", 0.675, 0.4532, 0.6391], ["O", 0.1009, 0.276, 0.5934], ["O", 0.214, 0.36, 0.758], ["Ba", 0.9913, 0.1205, 0.7403], ["O", 0.4419, 0.2308, 0.8047], ["Si", 0.1213, 0.1404, 0.606], ["O", 0.7983, 0.1367, 0.8224], ["Ba", 0.7495, 0.4201, 0.6812], ["O", 0.5165, 0.9993, 0.964], ["O", 0.6382, 0.1432, 0.6367], ["O", 0.3009, 0.1317, 0.9653], ["Ba", 0.1179, 0.7384, 0.795], ["O", 0.5378, 0.4906, 0.963], ["O", 0.0919, 0.5584, 0.8342], ["Ba", 0.7689, 0.5052, 0.8726], ["Si", 0.6599, 0.0113, 0.9531], ["O", 0.8017, 0.1506, 0.964], ["O", 0.432, 0.6886, 0.8134], ["O", 0.3008, 0.2057, 0.6916], ["Ba", 0.1151, 0.3584, 0.8053], ["O", 0.3088, 0.3626, 0.8894], ["O", 0.6015, 0.5984, 0.7981], ["O", 0.6662, 0.0335, 0.9208], ["O", 0.6893, 0.0889, 0.8718], ["Ba", 0.1261, 0.8301, 0.7044], ["Si", 0.8037, 0.3024, 0.7594], ["Si", 0.1073, 0.5373, 0.8651], ["O", 0.8224, 0.7735, 0.8775], ["Ba", 0.2489, 0.789, 0.9182], ["O", 0.2766, 0.1805, 0.5967], ["Si", 0.4079, 0.5214, 0.6313], ["Si", 0.6032, 0.2881, 0.8075], ["O", 0.6943, 0.4488, 0.8191], ["Si", 0.3548, 0.8709, 0.6072], ["O", 0.0414, 0.4841, 0.5943], ["O", 0.6847, 0.2873, 0.7804], ["O", 0.5003, 0.4978, 0.6067], ["O", 0.1896, 0.3507, 0.9656], ["O", 0.6283, 0.8068, 0.5918]]}, "structure_after_r2scan": {"lattice_angstrom": [[9.567, 5.524, 0.0], [-9.567, 5.524, 0.0], [0.0, 0.0, 50.214]], "sites_fractional": [["Ga", 0.0071, 0.4971, 0.5598], ["Ga", 0.1686, 0.8346, 0.5607], ["Ga", 0.994, 0.994, 0.5576], ["Ga", 0.1641, 0.3282, 0.5568], ["Ga", 0.3368, 0.6745, 0.5615], ["Ga", 0.3275, 0.1671, 0.5609], ["Ga", 0.5175, 0.5068, 0.5592], ["Ga", 0.6625, 0.8319, 0.5573], ["Ga", 0.499, 0.0017, 0.5549], ["Ga", 0.6631, 0.3315, 0.5589], ["Ga", 0.8202, 0.654, 0.5577], ["Ga", 0.8283, 0.1644, 0.5581], ["N", 0.1678, 0.6676, 0.5468], ["N", 0.3304, 0.0037, 0.5461], ["N", 0.1629, 0.1628, 0.5449], ["N", 0.3384, 0.5026, 0.55], ["N", 0.4974, 0.8338, 0.5447], ["N", 0.495, 0.3316, 0.5466], ["N", 0.6679, 0.6712, 0.5431], ["N", 0.8299, 0.9985, 0.5458], ["N", 0.6652, 0.1669, 0.5439], ["N", 0.8376, 0.4948, 0.547], ["N", 0.9952, 0.8241, 0.5479], ["N", 0.9985, 0.3295, 0.5455], ["Ga", 0.167, 0.6671, 0.508], ["Ga", 0.3322, 0.001, 0.5073], ["Ga", 0.1669, 0.1661, 0.5067], ["Ga", 0.3352, 0.5017, 0.5083], ["Ga", 0.4994, 0.8328, 0.5066], ["Ga", 0.4986, 0.3323, 0.5076], ["Ga", 0.6668, 0.6673, 0.5057], ["Ga", 0.8326, 0.9999, 0.5071], ["Ga", 0.6669, 0.1671, 0.5062], ["Ga", 0.8344, 0.4987, 0.5076], ["Ga", 0.9996, 0.8314, 0.5078], ["Ga", 0.9991, 0.3329, 0.5069], ["N", 0.0, 0.5, 0.4943], ["N", 0.1667, 0.8333, 0.4943], ["N", 0.0, 0.0, 0.4943], ["N", 0.1667, 0.3333, 0.4943], ["N", 0.3333, 0.6667, 0.4943], ["N", 0.3333, 0.1667, 0.4943], ["N", 0.5, 0.5, 0.4943], ["N", 0.6667, 0.8333, 0.4943], ["N", 0.5, 0.0, 0.4943], ["N", 0.6667, 0.3333, 0.4943], ["N", 0.8333, 0.6667, 0.4943], ["N", 0.8333, 0.1667, 0.4943], ["Ga", 0.0, 0.5, 0.4553], ["Ga", 0.1667, 0.8333, 0.4553], ["Ga", 0.0, 0.0, 0.4553], ["Ga", 0.1667, 0.3333, 0.4553], ["Ga", 0.3333, 0.6667, 0.4553], ["Ga", 0.3333, 0.1667, 0.4553], ["Ga", 0.5, 0.5, 0.4553], ["Ga", 0.6667, 0.8333, 0.4553], ["Ga", 0.5, 0.0, 0.4553], ["Ga", 0.6667, 0.3333, 0.4553], ["Ga", 0.8333, 0.6667, 0.4553], ["Ga", 0.8333, 0.1667, 0.4553], ["N", 0.1667, 0.6667, 0.4426], ["N", 0.3333, 1.0, 0.4426], ["N", 0.1667, 0.1667, 0.4426], ["N", 0.3333, 0.5, 0.4426], ["N", 0.5, 0.8333, 0.4426], ["N", 0.5, 0.3333, 0.4426], ["N", 0.6667, 0.6667, 0.4426], ["N", 0.8333, 1.0, 0.4426], ["N", 0.6667, 0.1667, 0.4426], ["N", 0.8333, 0.5, 0.4426], ["N", 0.0, 0.8333, 0.4426], ["N", 1.0, 0.3333, 0.4426], ["Ga", 0.1667, 0.6667, 0.4036], ["Ga", 0.3333, 1.0, 0.4036], ["Ga", 0.1667, 0.1667, 0.4036], ["Ga", 0.3333, 0.5, 0.4036], ["Ga", 0.5, 0.8333, 0.4036], ["Ga", 0.5, 0.3333, 0.4036], ["Ga", 0.6667, 0.6667, 0.4036], ["Ga", 0.8333, 1.0, 0.4036], ["Ga", 0.6667, 0.1667, 0.4036], ["Ga", 0.8333, 0.5, 0.4036], ["Ga", 0.0, 0.8333, 0.4036], ["Ga", 1.0, 0.3333, 0.4036], ["N", 0.0, 0.5, 0.3909], ["N", 0.1667, 0.8333, 0.3909], ["N", 0.0, 0.0, 0.3909], ["N", 0.1667, 0.3333, 0.3909], ["N", 0.3333, 0.6667, 0.3909], ["N", 0.3333, 0.1667, 0.3909], ["N", 0.5, 0.5, 0.3909], ["N", 0.6667, 0.8333, 0.3909], ["N", 0.5, 0.0, 0.3909], ["N", 0.6667, 0.3333, 0.3909], ["N", 0.8333, 0.6667, 0.3909], ["N", 0.8333, 0.1667, 0.3909], ["Ga", 0.0, 0.5, 0.3519], ["Ga", 0.1667, 0.8333, 0.3519], ["Ga", 0.0, 0.0, 0.3519], ["Ga", 0.1667, 0.3333, 0.3519], ["Ga", 0.3333, 0.6667, 0.3519], ["Ga", 0.3333, 0.1667, 0.3519], ["Ga", 0.5, 0.5, 0.3519], ["Ga", 0.6667, 0.8333, 0.3519], ["Ga", 0.5, 0.0, 0.3519], ["Ga", 0.6667, 0.3333, 0.3519], ["Ga", 0.8333, 0.6667, 0.3519], ["Ga", 0.8333, 0.1667, 0.3519], ["N", 0.1667, 0.6667, 0.3391], ["N", 0.3333, 1.0, 0.3391], ["N", 0.1667, 0.1667, 0.3391], ["N", 0.3333, 0.5, 0.3391], ["N", 0.5, 0.8333, 0.3391], ["N", 0.5, 0.3333, 0.3391], ["N", 0.6667, 0.6667, 0.3391], ["N", 0.8333, 1.0, 0.3391], ["N", 0.6667, 0.1667, 0.3391], ["N", 0.8333, 0.5, 0.3391], ["N", 0.0, 0.8333, 0.3391], ["N", 1.0, 0.3333, 0.3391], ["H", 0.3333, 1.0, 0.3188], ["H", 0.1667, 0.1667, 0.3188], ["H", 0.3333, 0.5, 0.3188], ["H", 0.5, 0.8333, 0.3188], ["H", 0.6667, 0.6667, 0.3188], ["H", 0.6667, 0.1667, 0.3188], ["H", 0.8333, 0.5, 0.3188], ["H", 0.0, 0.8333, 0.3188], ["H", 1.0, 0.3333, 0.3188], ["Ga", 0.0063, 0.5014, 0.9999], ["Ga", 0.1674, 0.8336, 0.001], ["Ga", 0.0007, 0.0005, 0.0013], ["Ga", 0.1702, 0.3324, 0.0016], ["Ga", 0.3374, 0.6685, 0.9999], ["Ga", 0.3321, 0.1649, 0.0009], ["Ga", 0.5027, 0.5009, 0.9991], ["Ga", 0.6678, 0.8384, 0.9983], ["Ga", 0.4992, 0.0022, 0.0007], ["Ga", 0.6706, 0.337, 0.9992], ["Ga", 0.8369, 0.6708, 0.0011], ["Ga", 0.8339, 0.1689, 0.0004], ["N", 0.1703, 0.6685, 0.0128], ["N", 0.3344, 0.0001, 0.0135], ["N", 0.1674, 0.1667, 0.0138], ["N", 0.3387, 0.5022, 0.013], ["N", 0.5016, 0.8349, 0.0124], ["N", 0.501, 0.3326, 0.0122], ["N", 0.6674, 0.6718, 0.0121], ["N", 0.8341, 0.0017, 0.0125], ["N", 0.6675, 0.1707, 0.0129], ["N", 0.8394, 0.5025, 0.0124], ["N", 0.0012, 0.834, 0.0139], ["N", 0.0011, 0.3327, 0.0129], ["Ga", 0.1672, 0.6669, 0.0517], ["Ga", 0.3337, 0.0, 0.052], ["Ga", 0.1668, 0.1667, 0.0522], ["Ga", 0.3348, 0.5007, 0.0517], ["Ga", 0.5003, 0.8332, 0.0514], ["Ga", 0.5003, 0.3333, 0.0513], ["Ga", 0.6663, 0.6678, 0.0512], ["Ga", 0.833, 0.9999, 0.0515], ["Ga", 0.6667, 0.1677, 0.0516], ["Ga", 0.8343, 0.5001, 0.0514], ["Ga", 0.0001, 0.8332, 0.0522], ["Ga", 0.9998, 0.3331, 0.0517], ["N", 0.0, 0.5, 0.0645], ["N", 0.1667, 0.8333, 0.0645], ["N", 0.0, 0.0, 0.0645], ["N", 0.1667, 0.3333, 0.0645], ["N", 0.3333, 0.6667, 0.0645], ["N", 0.3333, 0.1667, 0.0645], ["N", 0.5, 0.5, 0.0645], ["N", 0.6667, 0.8333, 0.0645], ["N", 0.5, 0.0, 0.0645], ["N", 0.6667, 0.3333, 0.0645], ["N", 0.8333, 0.6667, 0.0645], ["N", 0.8333, 0.1667, 0.0645], ["Ga", 0.0, 0.5, 0.1034], ["Ga", 0.1667, 0.8333, 0.1034], ["Ga", 0.0, 0.0, 0.1034], ["Ga", 0.1667, 0.3333, 0.1034], ["Ga", 0.3333, 0.6667, 0.1034], ["Ga", 0.3333, 0.1667, 0.1034], ["Ga", 0.5, 0.5, 0.1034], ["Ga", 0.6667, 0.8333, 0.1034], ["Ga", 0.5, 0.0, 0.1034], ["Ga", 0.6667, 0.3333, 0.1034], ["Ga", 0.8333, 0.6667, 0.1034], ["Ga", 0.8333, 0.1667, 0.1034], ["N", 0.1667, 0.6667, 0.1162], ["N", 0.3333, 1.0, 0.1162], ["N", 0.1667, 0.1667, 0.1162], ["N", 0.3333, 0.5, 0.1162], ["N", 0.5, 0.8333, 0.1162], ["N", 0.5, 0.3333, 0.1162], ["N", 0.6667, 0.6667, 0.1162], ["N", 0.8333, 1.0, 0.1162], ["N", 0.6667, 0.1667, 0.1162], ["N", 0.8333, 0.5, 0.1162], ["N", 0.0, 0.8333, 0.1162], ["N", 1.0, 0.3333, 0.1162], ["Ga", 0.1667, 0.6667, 0.1552], ["Ga", 0.3333, 1.0, 0.1552], ["Ga", 0.1667, 0.1667, 0.1552], ["Ga", 0.3333, 0.5, 0.1552], ["Ga", 0.5, 0.8333, 0.1552], ["Ga", 0.5, 0.3333, 0.1552], ["Ga", 0.6667, 0.6667, 0.1552], ["Ga", 0.8333, 1.0, 0.1552], ["Ga", 0.6667, 0.1667, 0.1552], ["Ga", 0.8333, 0.5, 0.1552], ["Ga", 0.0, 0.8333, 0.1552], ["Ga", 1.0, 0.3333, 0.1552], ["N", 0.0, 0.5, 0.1679], ["N", 0.1667, 0.8333, 0.1679], ["N", 0.0, 0.0, 0.1679], ["N", 0.1667, 0.3333, 0.1679], ["N", 0.3333, 0.6667, 0.1679], ["N", 0.3333, 0.1667, 0.1679], ["N", 0.5, 0.5, 0.1679], ["N", 0.6667, 0.8333, 0.1679], ["N", 0.5, 0.0, 0.1679], ["N", 0.6667, 0.3333, 0.1679], ["N", 0.8333, 0.6667, 0.1679], ["N", 0.8333, 0.1667, 0.1679], ["Ga", 0.0, 0.5, 0.2069], ["Ga", 0.1667, 0.8333, 0.2069], ["Ga", 0.0, 0.0, 0.2069], ["Ga", 0.1667, 0.3333, 0.2069], ["Ga", 0.3333, 0.6667, 0.2069], ["Ga", 0.3333, 0.1667, 0.2069], ["Ga", 0.5, 0.5, 0.2069], ["Ga", 0.6667, 0.8333, 0.2069], ["Ga", 0.5, 0.0, 0.2069], ["Ga", 0.6667, 0.3333, 0.2069], ["Ga", 0.8333, 0.6667, 0.2069], ["Ga", 0.8333, 0.1667, 0.2069], ["N", 0.1667, 0.6667, 0.2196], ["N", 0.3333, 1.0, 0.2196], ["N", 0.1667, 0.1667, 0.2196], ["N", 0.3333, 0.5, 0.2196], ["N", 0.5, 0.8333, 0.2196], ["N", 0.5, 0.3333, 0.2196], ["N", 0.6667, 0.6667, 0.2196], ["N", 0.8333, 1.0, 0.2196], ["N", 0.6667, 0.1667, 0.2196], ["N", 0.8333, 0.5, 0.2196], ["N", 0.0, 0.8333, 0.2196], ["N", 1.0, 0.3333, 0.2196], ["H", 0.3333, 1.0, 0.24], ["H", 0.1667, 0.1667, 0.24], ["H", 0.3333, 0.5, 0.24], ["H", 0.5, 0.8333, 0.24], ["H", 0.6667, 0.6667, 0.24], ["H", 0.6667, 0.1667, 0.24], ["H", 0.8333, 0.5, 0.24], ["H", 0.0, 0.8333, 0.24], ["H", 1.0, 0.3333, 0.24], ["O", 0.4913, 0.9487, 0.831], ["O", 0.304, 0.3955, 0.7174], ["O", 0.8213, 0.7159, 0.8267], ["O", 0.0604, 0.6513, 0.7442], ["O", 0.7334, 0.6958, 0.6265], ["Si", 0.469, 0.584, 0.8243], ["O", 0.9158, 0.058, 0.793], ["O", 0.0474, 0.4947, 0.9636], ["O", 0.9394, 0.4001, 0.7721], ["Si", 0.6278, 0.0925, 0.8399], ["Si", 0.5874, 0.0999, 0.8976], ["Si", 0.4022, 0.1449, 0.7026], ["O", 0.6959, 0.5327, 0.9207], ["O", 0.8251, 0.396, 0.7325], ["Si", 0.2366, 0.4527, 0.7407], ["O", 0.5968, 0.2201, 0.8352], ["Si", 0.7722, 0.9976, 0.8082], ["Ba", 0.5002, 0.8777, 0.7394], ["Si", 0.7853, 0.7932, 0.709], ["O", 0.9982, 0.0014, 0.5937], ["O", 0.3585, 0.6054, 0.7475], ["Si", 0.2168, 0.4467, 0.8914], ["O", 0.6911, 0.3772, 0.9625], ["O", 0.6443, 0.2656, 0.9009], ["O", 0.2176, 0.8695, 0.5963], ["O", 0.7141, 0.9261, 0.6343], ["O", 0.7847, 0.1536, 0.5936], ["Ba", 0.3231, 0.2157, 0.8472], ["O", 0.6218, 0.9018, 0.7926], ["Si", 0.0152, 0.2047, 0.6563], ["O", 0.1182, 0.2833, 0.6809], ["O", 0.3857, 0.4339, 0.6672], ["O", 0.3839, 0.905, 0.6392], ["O", 0.582, 0.6461, 0.8494], ["O", 0.8684, 0.1014, 0.6706], ["Si", 0.6645, 0.5307, 0.6176], ["O", 0.0606, 0.3719, 0.8759], ["Si", 0.7473, 0.7734, 0.8485], ["O", 0.0936, 0.1416, 0.6379], ["O", 0.2598, 0.5995, 0.8767], ["Si", 0.6472, 0.1508, 0.6047], ["O", 0.7273, 0.8307, 0.6815], ["Si", 0.6858, 0.5176, 0.9524], ["O", 0.0916, 0.4425, 0.727], ["Si", 0.1002, 0.398, 0.6135], ["Ba", 0.4192, 0.2685, 0.9234], ["Ba", 0.5717, 0.525, 0.7436], ["O", 0.3455, 0.7257, 0.5966], ["O", 0.5024, 0.9995, 0.5935], ["O", 0.6809, 0.5399, 0.5844], ["O", 0.1482, 0.9807, 0.9219], ["O", 0.9487, 0.9137, 0.7127], ["Si", 0.7265, 0.604, 0.8032], ["O", 0.2526, 0.475, 0.6275], ["O", 0.7734, 0.6417, 0.705], ["O", 0.69, 0.7992, 0.7328], ["Si", 0.1555, 0.99, 0.9536], ["Si", 0.6408, 0.7703, 0.622], ["O", 0.7428, 0.1381, 0.7509], ["O", 0.8109, 0.625, 0.7771], ["O", 0.5212, 0.2865, 0.7156], ["O", 0.3204, 0.6425, 0.9631], ["Ba", 0.8759, 0.3532, 0.9255], ["O", 0.0122, 0.5813, 0.8873], ["O", 0.9927, 0.3129, 0.6377], ["O", 0.0161, 0.9892, 0.9651], ["Si", 0.1904, 0.492, 0.9544], ["Si", 0.5119, 0.0293, 0.6565], ["Ba", 0.84, 0.8401, 0.9251], ["Si", 0.4631, 0.8433, 0.8058], ["O", 0.1625, 0.8529, 0.9647], ["O", 0.6204, 0.269, 0.5929], ["O", 0.672, 0.8815, 0.9612], ["O", 0.1819, 0.4783, 0.922], ["O", 0.5894, 0.968, 0.6756], ["O", 0.4683, 0.1219, 0.674], ["Si", 0.7246, 0.9538, 0.666], ["Si", 0.9913, 0.4874, 0.7426], ["O", 0.3415, 0.4317, 0.8299], ["O", 0.3536, 0.8428, 0.7855], ["O", 0.498, 0.6799, 0.64], ["O", 0.7619, 0.9134, 0.8359], ["O", 0.4216, 0.0178, 0.8981], ["O", 0.8172, 0.6603, 0.9646], ["Si", 0.2759, 0.3218, 0.6887], ["O", 0.3341, 0.9974, 0.7175], ["O", 0.7294, 0.4608, 0.6348], ["O", 0.1136, 0.2795, 0.5942], ["O", 0.1751, 0.3366, 0.7637], ["Ba", 0.9563, 0.1046, 0.7416], ["O", 0.4256, 0.2438, 0.8035], ["Si", 0.1257, 0.1381, 0.6063], ["O", 0.7624, 0.1312, 0.821], ["Ba", 0.7214, 0.4064, 0.6819], ["O", 0.5154, 0.005, 0.9641], ["O", 0.633, 0.1385, 0.6366], ["O", 0.2958, 0.1306, 0.9648], ["Ba", 0.0799, 0.7124, 0.7936], ["O", 0.5348, 0.4948, 0.963], ["O", 0.0621, 0.5455, 0.8356], ["Ba", 0.7625, 0.5127, 0.8717], ["Si", 0.6584, 0.0182, 0.9528], ["O", 0.8008, 0.1563, 0.9638], ["O", 0.4103, 0.6885, 0.8179], ["O", 0.2794, 0.1774, 0.6909], ["Ba", 0.0804, 0.3364, 0.8089], ["O", 0.3008, 0.366, 0.8901], ["O", 0.5755, 0.5985, 0.7993], ["O", 0.662, 0.045, 0.9205], ["O", 0.6609, 0.0824, 0.8706], ["Ba", 0.0926, 0.8123, 0.7031], ["Si", 0.7752, 0.2881, 0.7593], ["Si", 0.092, 0.5351, 0.8662], ["O", 0.8166, 0.7828, 0.8764], ["Ba", 0.245, 0.7911, 0.9184], ["O", 0.2776, 0.1714, 0.5963], ["Si", 0.4045, 0.5112, 0.6385], ["Si", 0.585, 0.295, 0.807], ["O", 0.6814, 0.4552, 0.8185], ["Si", 0.3525, 0.8654, 0.6073], ["O", 0.0543, 0.484, 0.595], ["O", 0.6617, 0.2866, 0.78], ["O", 0.4901, 0.463, 0.6189], ["O", 0.1878, 0.3542, 0.9654], ["O", 0.6126, 0.7736, 0.591]]}, "definitions": "The barrier for holes is the channel's valence edge less the insulator's, and that for electrons is the insulator's conduction edge less the channel's. By our own rule, the glass's valence edge passes over one filled level for every 20 anions, which in oxides usually puts it 0.2 to 0.7 eV under the highest, and with nitrogen can put it further. Its conduction edge passes over up to as many empty levels that are spread over fewer than ten atoms.", "run_times": ["r²SCAN and HSE06 on the channel's crystal (4 atoms): 11 s on 16 vCPUs (Intel Xeon).", "melt, quench and vibrations of the glass with PET-MAD, 6 runs (108 atoms): 2,152 to 2,339 s each on 4 vCPUs (AMD EPYC).", "r²SCAN relaxation of the glass in the DFT code, 6 runs (108 atoms): 234 to 599 s each on 16 vCPUs (AMD EPYC).", "levels of the glass in the DFT code, once with HSE06 and twice with dielectric-dependent PBE0, 6 runs (108 atoms): 282 to 669 s each on 16 vCPUs (AMD EPYC, Intel Xeon).", "melt and quench of the insulator on the channel with PET-MAD, 10 runs (293 atoms): 601 to 5,399 s each on 16 vCPUs (AMD EPYC, Intel Xeon).", "r²SCAN relaxation of the stack in the DFT code, 10 runs (383 atoms): 411 to 1,844 s each on 16 vCPUs (AMD EPYC, Intel Xeon)."]}